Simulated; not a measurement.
{"formula": "Cs4PbO3", "space_group": "P2_1", "property": "spin–orbit splittings at the band edges", "method": {"name": "r²SCAN with spin–orbit coupling", "program": "dft", "known_error": "In our tests on 11 semiconductors with no atom heavier than tellurium, r²SCAN's split-off energies were typically 5% under the measured ones (in Carrier and Wei, arXiv:cond-mat/0403409), while its gaps are usually too narrow, and its spin splittings have had only one test against measurement (Sakano et al., arXiv:1205.3005)."}, "notes": ["The bands, and so the gap, were made self-consistent with spin–orbit coupling, with no atom moved.", "Coordinates of k are in the reciprocal axes of the conventional cell.", "The remaining notes are on the crystal's structure and ground state.", "A real form can lie above another if it is made at high pressure or temperature. DFT can also misrank two forms, as r²SCAN puts rutile above anatase, and hcp Co above bcc.", "The gap in r²SCAN+rVV10 is typically 20 to 30% too narrow, by our tests."], "caution": "The crystal's structure or ground state is in some doubt; see the notes after the results.", "structure": {"cell": {"a": 11.53, "b": 7.187, "c": 11.812, "beta": 111.19}, "sites": [["Cs", "2a", 0.0377, -0.0214, 0.4272], ["Cs", "2a", 0.0085, 0.2105, 0.9087], ["Cs", "2a", 0.1613, 0.5, 0.396], ["Cs", "2a", 0.1887, 0.822, 0.8232], ["Cs", "2a", 0.3292, 0.5731, 0.1504], ["Cs", "2a", 0.364, 0.8721, 0.6179], ["Cs", "2a", 0.4543, 0.0783, 0.0822], ["Cs", "2a", 0.4725, 0.3713, 0.5994], ["Pb", "2a", 0.2124, 0.0764, 0.226], ["Pb", "2a", 0.2532, 0.3162, 0.7843], ["O", "2a", 0.1025, 0.1334, 0.67], ["O", "2a", 0.2081, 0.9503, 0.0564], ["O", "2a", 0.2501, 0.5318, 0.6543], ["O", "2a", 0.2483, 0.8206, 0.3301], ["O", "2a", 0.3932, 0.2072, 0.2946], ["O", "2a", 0.4212, 0.1654, 0.8018]], "relaxed_in": "r²SCAN+rVV10", "starting_structure": "a measured one from the Crystallography Open Database"}, "values": {"r²SCAN_gap_without_the_coupling_eV": 2.34, "r²SCAN_gap_with_the_coupling_eV": 2.35, "valence_top_at": "near k = (0.5, 0.42, −0.33)", "conduction_bottom_at": "near k = (0.5, 0, −0.33)", "valence_spin_splitting_meV": 13, "valence_spin_splitting_coefficient_α_eV_Å": 0.1, "conduction_spin_splitting_meV": 8, "conduction_spin_splitting_coefficient_α_eV_Å": 0.05}, "ground_state": {"method": "r²SCAN+rVV10", "program": "dft", "energy_above_hull_meV_per_atom": 26, "magnetic_order": "none"}, "notes_on_the_results": {"notes": ["Without the coupling, neither edge is a threefold level that lies clear of the other bands, so no split-off energy is given.", "Spins at the valence edge: the band's two branches lie 13 meV apart. The edge lies 0.120 Å⁻¹ from the zone-boundary point k = (0.5, 0.5, −0.5), where time reversal makes them meet, and 2.0 meV higher than the band there. Near that point they part by 2αk, with a linear coefficient α of 0.10 eV Å along [0 1 0] and next to nothing across it. The spins keep mostly to one axis, along [0 1 0]. Their component along it makes up 100% of their squared length, with each direction of k weighted by its splitting squared. Rashba's pattern makes up 0% of the spins' squared length, with the same weights.", "Spins at the conduction edge: the band's two branches lie 7.6 meV apart. The edge lies 0.095 Å⁻¹ from the zone-boundary point k = (0.5, 0, −0.5), where time reversal makes them meet, and 1.9 meV lower than the band there. Near that point they part by 2αk, with a linear coefficient α of 0.05 eV Å roughly along [1 0 2], under 0.05 along [0 1 0], and next to nothing at right angles to both. The spins turn the opposite way to k as k goes round the point, in Dresselhaus's pattern. Their component along any one axis makes up at most 80% of their squared length, with each direction of k weighted by its splitting squared. Rashba's pattern makes up 7% of the spins' squared length, with the same weights.", "The remaining notes are on the crystal's structure and ground state.", "The crystal's relaxation moved far from the starting structure.", "The crystal lies 26 meV per atom above another structure of this formula, one built by analogy with a form of Cs₄SnO₃, in space group P-1."]}, "run_times": {"this_property": ["r²SCAN single point (32 atoms, 12 k-points): 30 s on 4 vCPUs (AMD EPYC).", "r²SCAN single point (32 atoms, 48 k-points): 28 s on 16 vCPUs (AMD EPYC).", "r²SCAN single point with band energies, 3 runs (32 atoms, 12 k-points): from 34 s (bands at 38 k-points) to 50 s (bands at 43 k-points) on 16 vCPUs (AMD EPYC), summing to 2.1 min.", "r²SCAN+SOC single point with band energies (32 atoms, 12 k-points, with a search for the band edges over many further k-points): 6.2 min on 16 vCPUs (AMD EPYC).", "Together these used 2.4 vCPU-hours."]}}